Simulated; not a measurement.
{"formula": "Zn4AsNI2", "space_group": "I-4", "property": "relaxed structure and formation energy", "method": {"name": "r²SCAN", "program": "dft", "known_error": "On compounds other than oxides and halides in our tests, it missed measured formation enthalpies by 0.06 eV per atom and volumes by 1.6% on average. Its competing phases and elements may have used any of our builds. Put on one zero, their energies agreed within 0.13 meV per atom in nine of ten, but about one magnetic run in fifty ended in another state."}, "notes": ["A learned potential took the relaxation's first steps, and DFT finished it. No distortion of lower symmetry was looked for, except any that an order of spins or orbitals brings, so the crystal may be unstable against one.", "The values with spin–orbit coupling rest on a further run, with no atom moved. All the others leave it out.", "The hull is built from a list of measured and predicted phases of these elements, in the same method. Most of those were relaxed by a learned potential and then loosely by DFT, which in a few left the potential's cell as it was.", "A label such as I1 counts that element's sites, in the structure's order.", "Our list of phases has no other structure of this formula, so none was compared.", "The gap in r²SCAN is typically 20 to 30% too narrow, by our tests.", "With spin–orbit coupling a gap in r²SCAN is usually too narrow, so it needn't be nearer the real one than the gap without."], "values": {"formation_energy_eV_per_atom": -0.364, "energy_above_hull_meV_per_atom": 14, "cohesive_energy_eV_per_atom": 2.37, "band_gap_eV": 1.66, "gap_is_direct": true, "least_direct_gap_eV": 1.66, "density_g_per_cm3": 5.38, "volume_Å3_per_atom": 23.33, "magnetic_order": "none", "formation_energy_with_spin_orbit_eV_per_atom": -0.358, "band_gap_with_spin_orbit_eV": 1.5, "least_direct_gap_with_spin_orbit_eV": 1.5, "dimensions_of_bonding": 3, "is_polar": false, "nearest_neighbours_Å": {"Zn–N": 1.92, "Zn–As": 2.36, "Zn–I": 2.92}, "neighbours": {"Zn": "1 N at 1.92 Å, 1 As at 2.36 Å (N–Zn–As 137°), 2 I at 2.92 and 2.99 Å and 1 Zn at 2.97 Å [ZnNAsI₂, with angles of 85 to 137°]", "As": "4 Zn at 2.36 Å", "N": "4 Zn at 1.92 Å", "I1": "4 Zn at 2.92 Å", "I2": "4 Zn at 2.99 Å"}, "lowest_mixture_of_other_formulas": [{"formula": "Zn2AsI", "space_group": "I-42d", "share_of_atoms": 0.5, "formation_energy_eV_per_atom": -0.413, "structure_is_from": "OQMD"}, {"formula": "Zn2NI", "space_group": "Pnma", "share_of_atoms": 0.5, "formation_energy_eV_per_atom": -0.341, "structure_is_from": "the Materials Project"}], "energy_above_that_mixture_meV_per_atom": 14}, "structure": {"cell": {"a": 5.863, "c": 10.86}, "sites": [["Zn", "8g", 0.131, 0.2829, 0.1379], ["As", "2a", 0, 0, 0], ["N", "2c", 0, 0.5, 0.25], ["I", "2b", 0, 0, 0.5], ["I", "2d", 0, 0.5, 0.75]], "relaxed_in": "r²SCAN", "before_relaxation": {"source": "a calculated one from the Open Quantum Materials Database", "space_group": "I-4", "cell": {"a": 5.916, "c": 10.935}, "sites": [["Zn", "8g", 0.1346, 0.2828, 0.1378], ["As", "2a", 0, 0, 0], ["N", "2c", 0, 0.5, 0.25], ["I", "2b", 0, 0, 0.5], ["I", "2d", 0, 0.5, 0.75]]}}, "notes_on_the_results": {"notes": ["Through its 1 As, 1 N and 2 I, Zn shares corners with 12 Zn (Zn–N/As/I–Zn 100 to 132°).", "The formation energy is relative to hcp Zn, black As (not its usual form), N₂ molecules and solid I₂.", "No moments survive from a start with parallel spins.", "The band gap is direct, at Γ."]}, "run_times": {"relaxation_and_ground_state": ["The learned potential PET-MAD, first guess at the structure, which DFT may not use (8 atoms): 13 s on 4 vCPUs (Intel Xeon).", "r²SCAN single point, 3 runs (8 atoms): from 6 s (32 k-points) to 16 s (200 k-points) on 4 vCPUs, summing to 29 s.", "r²SCAN relaxation (8 atoms, 4×4×4 k-mesh, 5 steps): 10 s on 4 vCPUs (AMD EPYC).", "r²SCAN single point with band energies, 2 runs (8 atoms, 4×4×4 k-mesh): 6 s (bands at 3 k-points) and 12 s (bands at 62 k-points) on 4 vCPUs (AMD EPYC).", "r²SCAN+SOC single point with band energies (8 atoms, 32 k-points, bands at 7 k-points): 14 s on 4 vCPUs (AMD EPYC).", "r²SCAN+SOC single point with band energies (8 atoms, 32 k-points, with a search for the band edges over many further k-points): 8 s on 16 vCPUs (AMD EPYC).", "Together these used 7.7 vCPU-minutes."]}}